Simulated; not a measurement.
{"what": "The passage of one Y atom through monolayer 1H-MoTe₂ with one Mo vacancy.", "series": ["Metals through monolayer 1H-MoTe₂ with one Mo vacancy (the metal changes)", "Y through openings in monolayer 1H-MoTe₂ (the opening changes)", "Y through sheets with one metal vacancy (the sheet changes)"], "method": "Plane-wave PAW DFT in our DFT code, with a smooth cutoff about 450 eV, Gaussian smearing of 0.01 eV, a dipole correction and a search for lower electronic states at each minimum and top. Structures, and every value that names no other method, are from r²SCAN+rVV10 on Γ alone, at its own lattice constant. The values of HSE06+rVV10, rev-vdW-DF2, RPBE are single points at those structures, and not their own minima or saddles. HSE06's rVV10 has our DFT code's own fitted damping. RPBE has no dispersion. Each value under energies includes the change that r²SCAN+rVV10 gave on a Γ-centred 3×3 k-mesh. The periodic cell is neutral, with one guest, and the sheet free-standing, with no substrate, metal film or field. Energies are static, with no zero-point or thermal terms, and with collinear spin and no spin–orbit coupling.", "search": "The learned potential PET-MAD-S 1.6 proposed the structures: it dropped the atom on up to ten spots of each face (or of one, where they're alike) and put it at 16 random places in the sheet, all within 2.6 Å of the defect's middle, and relaxed 2 ways through, of which 1 had its minima relaxed in DFT. The minima and tops given here were then relaxed in r²SCAN+rVV10, with every atom free and the cell fixed, the tops by a climbing elastic band. The atom was also dropped into the widest channel in r²SCAN+rVV10 itself. The path is the lowest over all those hops, which may be joined through copies by symmetry. Hops that looked far lower than the highest weren't climbed. No path was tried on which the atom stays behind in place of one of the sheet's, so a lower route may exist.", "lab_check": "The barriers are unchecked, as we found no measured one for a metal's passage through a known opening. Against related measurements, mostly on supported sheets or bulk crystals, r²SCAN+rVV10 missed two of our marks. Taking a top under the free atom's energy plus 0.3 eV as passable, it gave 4 of 5 reported outcomes (3 of them inferred with DFT's help), but not the only one that was blocked, Au at bilayer silica. For K on graphene it gave a binding 46% (0.46 eV) stronger, and a height just over 7% lower, than those on graphite, against marks of 25% and 7%. It met our marks on 6 bond lengths in graphene's holes (1.2% off on average; 4 are EXAFS fits of N-doped carbon powders) and on adatoms' sites and magnetism (5 of 6 right, but not Co's site).", "known_errors": "The search can miss a lower path or minimum. A second one, with other random starts and twice the effort, moved 5 of 58 random cases' barriers by over 0.1 eV: one down by 0.4 eV (53%), and four up by 8 to 14%. Another learned potential led DFT to a barrier over 0.1 eV lower in 2 of 27 (by 4 to 5%), and to such a deeper minimum in 1 of 28 (by 7% of its binding). Cells about twice as large moved 10 barriers by 0.05 eV on average (1.5% of their mean, but 45% of the smallest), and their binding energies by up to 7%, though the cases that depend most on the k-mesh weren't among them. In 4 cases VASP, on the same structures, differed by up to 0.02 eV in the barrier (at most 8%) and up to 0.13 eV in the binding energy (29% of that one).", "definitions": "A minimum counts if the guest has pulled none of the sheet's atoms from its place and lies within 3.4 Å of the defect's axis, or else only where no other was found. A landing is the lowest such one that an atom dropped from that side relaxed into, which can lie within the sheet, or at which the proposed paths stopped at over 2.3 Å from the middle on that side, if the way from there has the same top. A barrier is the path's top over that landing, so it leaves out the energy to get away again afterwards. The binding energy is the free atom's and the empty sheet's, less that of the deepest minimum that counts, which needn't lie on the path. A height is over the sheet's middle plane, as that lies about the atom. The solid metal is hcp Y.", "empty_sheet": {"cell": "Te42Mo20", "unstrained_lattice_constant_A": 3.54, "faces_are_alike": true, "widest_straight_channel_radius_to_the_nuclei_A": 2.06, "cell_moment_muB": {"r²SCAN+rVV10": 4.0, "HSE06+rVV10": 4.0, "rev-vdW-DF2": 4.0, "RPBE": 4.0}, "highest_filled_and_lowest_empty_level_from_the_upper_vacuum_eV": {"r²SCAN+rVV10": [-4.87, -4.43], "HSE06+rVV10": [-5.09, -4.28]}, "about": "This is the lowest form that was found from starts near the plain cut. One whose atoms have hopped to other sites could be lower.", "largest_move_as_the_opening_relaxed_A": 0.32}, "free_atom_moment_muB": {"r²SCAN+rVV10": 1.0, "HSE06+rVV10": 1.0, "rev-vdW-DF2": 1.0, "RPBE": 1.0}, "outcome": "A trap lies on the path, out of which the atom has to climb about 4.7 eV in r²SCAN+rVV10, more than the barrier from above. In r²SCAN+rVV10 the opening holds the atom 6.9 eV more tightly than the perfect sheet does, so getting away costs more than passing.", "energies": {"barrier_from_above_eV": {"r²SCAN+rVV10": 0.47, "HSE06+rVV10": 0.28, "rev-vdW-DF2": 0.55, "RPBE": 0.55}, "binding_energy_eV": {"r²SCAN+rVV10": 8.93, "HSE06+rVV10": 9.36, "rev-vdW-DF2": 8.43, "RPBE": 7.72}, "top_over_the_free_atom_eV": {"r²SCAN+rVV10": -4.29, "HSE06+rVV10": -4.71, "rev-vdW-DF2": -3.9, "RPBE": -3.27}, "top_over_the_deepest_minimum_eV": {"r²SCAN+rVV10": 4.64, "HSE06+rVV10": 4.65, "rev-vdW-DF2": 4.53, "RPBE": 4.45}, "deepest_minimum_over_the_solid_metal_eV": {"r²SCAN+rVV10": -4.59}, "top_over_the_solid_metal_eV": {"r²SCAN+rVV10": 0.05}, "deepest_minimum_over_an_adatom_on_the_perfect_sheet_eV": {"r²SCAN+rVV10": -6.91, "HSE06+rVV10": -7.35, "rev-vdW-DF2": -6.55, "RPBE": -6.41}, "top_over_an_adatom_on_the_perfect_sheet_eV": {"r²SCAN+rVV10": -2.27, "HSE06+rVV10": -2.7, "rev-vdW-DF2": -2.02, "RPBE": -1.95}}, "agreement": {"barrier_from_above": "The 4 functionals span 0.27 eV (57% of r²SCAN+rVV10's value), and agree on the sign.", "binding_energy": "The 4 functionals span 1.64 eV (18% of r²SCAN+rVV10's value), and agree on the sign.", "top_over_the_free_atom": "The 4 functionals span 1.44 eV (34% of r²SCAN+rVV10's value), and agree on the sign."}, "landing_from_above": {"height_A": 3.32, "nearest_neighbours_A": {"Te": [2.78, 2.79, 2.79]}, "guest_hirshfeld_moment_muB": 0.01, "guest_bader_charge_e": 1.59, "largest_move_of_a_sheet_atom_A": 0.61, "cell_moment_muB": {"r²SCAN+rVV10": 1.0, "HSE06+rVV10": 1.0, "rev-vdW-DF2": 1.0, "RPBE": 1.0}, "highest_filled_and_lowest_empty_level_from_the_upper_vacuum_eV": {"r²SCAN+rVV10": [-4.14, -3.68], "HSE06+rVV10": [-4.45, -3.63]}}, "deepest_minimum": {"height_A": -0.0, "nearest_neighbours_A": {"Te": [2.94, 2.94, 2.94, 2.94, 2.94, 2.94]}, "guest_hirshfeld_moment_muB": 0.15, "guest_bader_charge_e": 1.66, "largest_move_of_a_sheet_atom_A": 0.52, "cell_moment_muB": {"r²SCAN+rVV10": 3.0, "HSE06+rVV10": 3.0, "rev-vdW-DF2": 3.0, "RPBE": 3.0}, "highest_filled_and_lowest_empty_level_from_the_upper_vacuum_eV": {"r²SCAN+rVV10": [-5.11, -4.62], "HSE06+rVV10": [-5.38, -4.43]}}, "top_of_the_path": {"height_A": 2.38, "nearest_neighbours_A": {"Te": [2.76, 2.77, 2.77]}, "guest_hirshfeld_moment_muB": 0.0, "guest_bader_charge_e": 1.71, "largest_move_of_a_sheet_atom_A": 1.23, "cell_moment_muB": {"r²SCAN+rVV10": 1.0, "HSE06+rVV10": 1.0, "rev-vdW-DF2": 3.0, "RPBE": 1.0}, "highest_filled_and_lowest_empty_level_from_the_upper_vacuum_eV": {"r²SCAN+rVV10": [-4.38, -3.98], "HSE06+rVV10": [-4.69, -3.96]}, "energy_of_bending_the_sheet_alone_eV": 1.86}, "path": {"about": "From above to below, in r²SCAN+rVV10, without the finer mesh. Energies count from the landing from above, and the images' include the smearing's entropy.", "steps": [{"minimum_eV": 0.0, "height_A": 3.32, "nearest_neighbours_A": {"Te": [2.78, 2.79, 2.79]}}, {"hop": "climbed", "top_eV": 0.47, "images_height_A": [3.32, 2.38, 1.63, 0.94, 0.48, 0.23, -0.0], "images_eV": [0.0, 0.47, -0.42, -2.43, -3.56, -4.02, -4.19], "images_cell_moment_muB": [1.0, 1.0, 3.0, 3.0, 3.0, 3.0, 3.0]}, {"minimum_eV": -4.19, "height_A": -0.0, "nearest_neighbours_A": {"Te": [2.94, 2.94, 2.94, 2.94, 2.94, 2.94]}}, {"hop": "a copy of another by symmetry", "top_eV": 0.47, "images_height_A": [0.0, -0.23, -0.48, -0.94, -1.63, -2.38, -3.32], "images_eV": [-4.19, -4.02, -3.56, -2.43, -0.42, 0.47, 0.0], "images_cell_moment_muB": [3.0, 3.0, 3.0, 3.0, 3.0, 1.0, 1.0]}, {"minimum_eV": 0.0, "height_A": -3.32, "nearest_neighbours_A": {"Te": [2.78, 2.79, 2.79]}}], "crosses_this_far_from_the_axis_A": 0.0}, "structures": {"about": "Cartesian positions in Å, from r²SCAN+rVV10, of the guest and of 24 of the sheet's atoms about its way.", "cell": [[15.928, 3.065, 0.0], [-10.619, 12.261, 0.0], [0.0, 0.0, 18.0]], "empty": ["Te 1.80 -1.00 1.67", "Te 1.80 -1.00 -1.67", "Mo -1.86 3.22 0.00", "Te 0.00 1.91 1.51", "Te 0.00 1.90 -1.51", "Te -1.76 5.14 1.86", "Te -1.76 5.14 -1.86", "Mo 3.71 -0.03 0.00", "Te 5.37 -1.05 1.85", "Te 5.37 -1.05 -1.85", "Mo 1.85 3.23 0.00", "Te 3.54 2.03 1.79", "Te 3.54 2.03 -1.79", "Te 1.76 5.15 1.86", "Te 1.76 5.15 -1.86", "Mo -1.83 -3.14 0.00", "Te 0.00 -4.06 1.80", "Te 0.00 -4.06 -1.80", "Mo -3.72 -0.03 0.00", "Te -1.80 -1.00 1.67", "Te -1.80 -1.00 -1.67", "Te -3.55 2.03 1.79", "Te -3.55 2.03 -1.79", "Mo 1.83 -3.14 0.00"], "landing_from_above": ["Y 0.00 0.01 3.45", "Te 2.01 -1.16 1.91", "Te 1.72 -0.99 -1.58", "Mo -1.81 3.21 0.03", "Te -0.01 2.34 1.93", "Te 0.00 1.96 -1.54", "Te -1.80 5.22 1.82", "Te -1.77 5.13 -1.84", "Mo 3.68 -0.03 0.02", "Te 5.41 -1.05 1.82", "Te 5.33 -1.03 -1.85", "Mo 1.80 3.21 0.03", "Te 3.54 2.06 1.78", "Te 3.50 2.03 -1.77", "Te 1.80 5.22 1.82", "Te 1.77 5.14 -1.84", "Mo -1.82 -3.17 0.03", "Te 0.01 -4.12 1.81", "Te 0.01 -4.06 -1.79", "Mo -3.69 -0.05 0.03", "Te -2.01 -1.16 1.91", "Te -1.72 -1.00 -1.57", "Te -3.55 2.04 1.78", "Te -3.51 2.02 -1.77", "Mo 1.83 -3.17 0.03"], "deepest_minimum": ["Y 0.00 0.00 0.00", "Te 1.96 -1.13 1.88", "Te 1.96 -1.13 -1.88", "Mo -1.78 3.22 0.00", "Te 0.00 2.27 1.88", "Te 0.00 2.27 -1.88", "Te -1.78 5.19 1.83", "Te -1.78 5.19 -1.83", "Mo 3.68 -0.07 0.00", "Te 5.38 -1.05 1.83", "Te 5.38 -1.05 -1.83", "Mo 1.78 3.23 0.00", "Te 3.50 2.03 1.76", "Te 3.50 2.03 -1.76", "Te 1.79 5.20 1.83", "Te 1.79 5.20 -1.83", "Mo -1.90 -3.16 0.00", "Te 0.01 -4.05 1.76", "Te 0.01 -4.05 -1.76", "Mo -3.69 -0.08 0.00", "Te -1.97 -1.13 1.88", "Te -1.97 -1.13 -1.88", "Te -3.51 2.02 1.76", "Te -3.51 2.02 -1.76", "Mo 1.91 -3.16 0.00"], "top_of_the_path": ["Y 0.01 0.14 2.65", "Te 2.27 -1.34 2.01", "Te 1.74 -1.01 -1.52", "Mo -1.81 3.27 0.16", "Te 0.00 2.87 2.27", "Te 0.00 1.87 -1.21", "Te -1.87 5.37 1.84", "Te -1.76 5.10 -1.81", "Mo 3.72 -0.05 0.05", "Te 5.49 -1.06 1.80", "Te 5.31 -1.01 -1.88", "Mo 1.80 3.28 0.16", "Te 3.56 2.04 1.84", "Te 3.42 2.04 -1.70", "Te 1.86 5.38 1.84", "Te 1.76 5.11 -1.80", "Mo -1.84 -3.22 0.03", "Te 0.02 -4.14 1.79", "Te 0.01 -4.04 -1.81", "Mo -3.74 -0.08 0.05", "Te -2.25 -1.34 2.00", "Te -1.75 -1.02 -1.52", "Te -3.57 2.02 1.83", "Te -3.43 2.01 -1.70", "Mo 1.86 -3.22 0.02"]}, "run_times": ["relaxation with r²SCAN+rVV10 in our DFT code (3 atoms): 9 s on 8 vCPUs (AMD EPYC).", "starting structures, relaxed by the learned potential PET-MAD-S 1.6 (62 atoms): 40 s on 4 vCPUs (AMD EPYC).", "r²SCAN+rVV10 relaxations in our DFT code, with searches for lower electronic states, 25 runs (62 to 63 atoms): 270 to 1,253 s each on 16 vCPUs (AMD EPYC, Intel Xeon).", "a search for resting places and paths, by the learned potential PET-MAD-S 1.6 (63 atoms): 181 s on 8 vCPUs (Intel Xeon).", "r²SCAN+rVV10 climbing elastic band in our DFT code, with a search for lower electronic states at its top (63 atoms): 1,213 s on 16 vCPUs (AMD EPYC).", "single points in our DFT code, with searches for lower electronic states, by r²SCAN+rVV10, rev-vdW-DF2, RPBE, 5 runs (1 to 63 atoms): 77 to 5,279 s each on 16 vCPUs (AMD EPYC, Intel Xeon, Intel Xeon Platinum 8488C).", "HSE06+rVV10 single point in our DFT code, started from r²SCAN+rVV10's, with searches for lower electronic states, 3 runs (63 atoms): 68 to 139 s each on one H100.", "single points in our DFT code, with searches for lower electronic states, by r²SCAN+rVV10 (62 atoms): 815 s on 16 vCPUs (Intel Xeon).", "HSE06+rVV10 single point in our DFT code, started from r²SCAN+rVV10's, with searches for lower electronic states, 2 runs (1 to 62 atoms): 18 to 86 s each on one H200.", "r²SCAN+rVV10 relaxation of the solid metal in our DFT code (2 atoms): 39 s on 8 vCPUs (AMD EPYC)."]}